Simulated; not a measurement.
{"formula": "TiIr", "space_group": "Cmmm", "property": "relaxed structure and formation energy", "method": {"name": "r²SCAN", "program": "dft", "known_error": "On alloys and other crystals with few anions or none in our tests, it missed measured formation enthalpies by 0.05 eV per atom and volumes by 1.5% on average. Its competing phases and elements may have used any of our builds. Put on one zero, their energies agreed within 0.13 meV per atom in nine of ten, but about one magnetic run in fifty ended in another state."}, "notes": ["A learned potential took the relaxation's first steps, and DFT finished it. No distortion of lower symmetry was looked for, except any that an order of spins or orbitals brings, so the crystal may be unstable against one.", "The values with spin–orbit coupling rest on a further run, with no atom moved. All the others leave it out.", "The hull is built from a list of measured and predicted phases of these elements, in the same method. Most of those were relaxed by a learned potential and then loosely by DFT, which in a few left the potential's cell as it was.", "In our tests the cohesive energies of 22 transition metals missed by 0.4 eV per atom on average, and a compound carries its elements' errors in proportion.", "The states at the Fermi level are averaged over about 0.1 eV.", "The formation energy is relative to ω-Ti (lower in r²SCAN than its usual form) and fcc Ir."], "structure": {"cell": {"a": 5.936, "b": 6.846, "c": 2.922}, "sites": [["Ti", "4g", 0.2307, 0, 0], ["Ir", "4j", 0, 0.2755, 0.5]], "relaxed_in": "r²SCAN", "before_relaxation": {"source": "a calculated one from the Open Quantum Materials Database", "space_group": "Cmmm", "cell": {"a": 5.927, "b": 6.887, "c": 2.926}, "sites": [["Ti", "4g", 0.2323, 0, 0], ["Ir", "4j", 0, 0.2728, 0.5]]}}, "values": {"formation_energy_eV_per_atom": -0.957, "energy_above_hull_meV_per_atom": 0, "cohesive_energy_eV_per_atom": 6.86, "band_gap_eV": 0.0, "states_at_fermi_level_per_eV_per_atom": 0.65, "unenhanced_sommerfeld_coefficient_mJ_per_K2_per_mol_of_atoms": 1.52, "density_g_per_cm3": 13.43, "volume_Å3_per_atom": 14.84, "magnetic_order": "none", "formation_energy_with_spin_orbit_eV_per_atom": -0.951, "band_gap_with_spin_orbit_eV": 0.0, "states_at_fermi_level_with_spin_orbit_per_eV_per_atom": 0.65, "dimensions_of_bonding": 3, "is_polar": false, "nearest_neighbours_Å": {"Ti–Ir": 2.66}, "neighbours": {"Ti": "8 Ir (4 at 2.66 and 4 at 2.75 Å) and 6 Ti at 2.74 to 3.43 Å", "Ir": "8 Ti (4 at 2.66 and 4 at 2.75 Å) and 5 Ir (2 at 2.92, 2 at 2.99 and 1 at 3.07 Å)"}, "lowest_mixture_of_other_formulas": [{"formula": "Ti4Ir3", "space_group": "P-1", "share_of_atoms": 0.5, "formation_energy_eV_per_atom": -0.859, "structure_is_from": "Alexandria"}, {"formula": "Ti3Ir4", "space_group": "P-1", "share_of_atoms": 0.5, "formation_energy_eV_per_atom": -0.93, "structure_is_by_analogy": true}], "energy_above_that_mixture_meV_per_atom": -62}, "measured": ["Measured at an unlisted temperature, in space group P4/mmm: a = 2.925 Å and c = 3.446 Å (Transactions of the Metallurgical Society of AIME 245, 389, 1969; COD 1523519). The relaxed volume is 0.7% larger. The relaxed crystal is less symmetric than the measured one: its cell's shape differs by strains of up to 1.2%, and its atoms are displaced by up to 0.17 Å. The measured crystal has half as many atoms in its primitive cell.", "Measured on IrTi (phase not stated): band gap 0 eV (a metal, no gap).", "Measured on TiIr (P4/mmm): volume 15.21 Å³/atom (diffraction)."], "notes_on_the_results": {"notes": ["Another structure of this formula, one built by analogy with a form of ZrIr, in space group Cmcm, lies 10 meV per atom above the crystal.", "The relaxed crystal is itself among the listed phases, one from OQMD.", "No lower state came from starting with parallel or opposed spins."]}, "run_times": {"relaxation_and_ground_state": ["The learned potential PET-MAD, first guess at the structure, which DFT may not use (4 atoms): 12 s on 4 vCPUs (Intel Xeon).", "r²SCAN single point, 11 runs: from 6 s (4 atoms, 600 k-points, light settings) to 30 s (8 atoms, 252 k-points, spin-polarised, light settings) on 4 vCPUs (Intel Xeon), summing to 3.4 min.", "r²SCAN relaxation (4 atoms, 640 k-points, 7 steps): 26 s on 4 vCPUs (Intel Xeon).", "r²SCAN relaxation (4 atoms, 3,630 k-points, 5 steps): 16 s on 16 vCPUs (Intel Xeon).", "r²SCAN single point with band energies (4 atoms, 792 k-points, bands at 562 k-points): 25 s on 4 vCPUs (Intel Xeon).", "r²SCAN single point with density of states (4 atoms, 2,662 k-points): 35 s on 4 vCPUs (Intel Xeon).", "r²SCAN+SOC single point with density of states (4 atoms, 2,662 k-points): 24 s on 16 vCPUs (Intel Xeon).", "Together these used 31 vCPU-minutes."]}}